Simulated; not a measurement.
{"formula": "ZnAl10O16", "space_group": "R3m", "property": "point defect", "of": {"defect": "Si on Al's site", "site": ["Al", "3a", 0, 0, 0.3118]}, "method": {"name": "r²SCAN supercell at one k-point, searched from several starting structures in PBEsol, corrected for its size, and set against HSE06's band edges", "program": "VASP 6.6.1, with our DFT code for the band edges and the permittivity, and pydefect 0.10.1 for the correction"}, "notes": ["But for a few atoms, the crystal's cell is nearly 2 copies of a smaller one. The smaller cell's bands and phonon branches are folded into this one's zone, so a gap may be direct, or a state or mode lie at Γ, only by that folding.", "The remaining notes are on the crystal's structure and ground state.", "The gap in r²SCAN is typically 20 to 30% too narrow, by our tests."], "caution": "Some of these results are doubtful; see the notes after them.", "values": {"host_band_gap_eV": 6.41, "stable_charges": [1, 0], "further_charges_may_be_stable": true, "transition_levels": [{"charges": "+1/0", "above_valence_band_eV": null, "below_conduction_band_eV": null}], "formation_energy_with_fermi_level_at_valence_band_top_eV": {"+1": -2.82, "0": null}, "formation_energy_with_fermi_level_in_mid_gap_eV": 0.38, "growth_for_these_energies": {"favours_the_defect": "most", "chemical_potentials_from_elements_at_0_K_eV": {"Si": -1.64, "Al": -2.67}, "in_equilibrium_with": ["the phases into which the crystal would decompose, in its place", "elemental Zn", "solid Al₂O₃ from the Materials Project", "solid ZnAl₂O₄ from the Materials Project", "solid Al₂SiO₅ from the Materials Project"]}, "unpaired_electrons": {"+1": 0, "0": 1}}, "structure": {"cell": {"a": 5.656, "c": 27.116}, "sites": [["Zn", "3a", 0, 0, 0.0002], ["Al", "3a", 0, 0, 0.1185], ["Al", "3a", 0, 0, 0.3118], ["Al", "3a", 0, 0, 0.5001], ["Al", "3a", 0, 0, 0.6213], ["Al", "9b", 0.1615, 0.8385, 0.8895], ["Al", "9b", 0.1686, 0.8314, 0.3968], ["O", "3a", 0, 0, 0.1874], ["O", "3a", 0, 0, 0.4344], ["O", "3a", 0, 0, 0.6878], ["O", "3a", 0, 0, 0.9273], ["O", "9b", 0.1542, 0.8458, 0.2676], ["O", "9b", 0.165, 0.835, 0.7629], ["O", "9b", 0.166, 0.834, 0.5237], ["O", "9b", 0.1875, 0.8125, 0.0217]], "relaxed_in": "r²SCAN", "starting_structure": "a calculated one from the Materials Project"}, "ground_state": {"method": "r²SCAN", "program": "our DFT code", "energy_above_hull_meV_per_atom": 29, "magnetic_order": "none"}, "notes_on_the_results": {"notes": ["Charges from +1 to −1 were calculated, in a supercell of 81 atoms whose images lie 9.6 Å apart. There, at one mean-value k-point, away from Γ, VASP relaxed twelve defect structures with PBEsol, and then, with r²SCAN, the best at each charge that the defect held. A relaxation stops, often at its first step in the second functional, once it is predicted to gain under 4 meV more in the first or 8 meV in the second, and that gain is counted. One that runs out of steps may have up to 50 meV left. The size correction (after Kumagai and Oba) uses a static permittivity of 8.4 to 8.6 by axis. Of three sites it is on the one that is lowest at a charge of +1, by 0.46 and 0.82 eV in PBEsol. Its other charges were started only there, and on another site its levels may differ. Of the six sites that Al has, only three were calculated.", "Aligned by the mean electrostatic potential, HSE06's valence-band top lies 0.93 eV below r²SCAN's, and its conduction-band bottom 0.15 eV above r²SCAN's, whose gap is 5.33 eV with the supercell's settings. Unless it is said below, a deep level stays put while those edges move, so its depth changes by that edge's shift.", "It isn't known whether the defect can turn negative.", "At a charge of +1, it has 6 O at 1.76 to 1.84 Å, where Al had 6 O at 1.85 to 1.93 Å. At a charge of 0 the defect has the localised electron. 33% of its orbital is on one Al, with 31% in all on three O nearby. The Al's 4 bonds to O, of 1.80 to 1.88 Å, lengthen by between 0.06 and 0.27 Å.", "These energies put the crystal 29 meV per atom above its competing phases of other formulas, which is within the functional's error, so it is taken as level with them, which narrows the chemical potentials' range or fixes them.", "The following capture's numbers are only for information, and aren't settled, since the energy of one of its two charges isn't. At a charge of 0 the defect can capture a hole from the valence-band top, which frees 6.12 eV. The atoms then move, by 1.7 amu^½ Å in mass-weighted distance, and give 1.47 eV to phonons, so the emission peaks at 4.66 eV. Of that relaxation, 0.44 eV is the correction for the cell's size, mostly for the ions' polarisation beyond it. The motion and its forces are only those within the cell. By the forces that set off that motion, the phonons' mean energy is 74 meV, and so the Huang–Rhys factor is 20. That makes the band 0.78 eV wide at half its height in the cold, and 0.82 eV at 300 K. The two states' parabolas cross 3.7 eV up, which is the classical barrier to capture without light. Any error in HSE06's gap passes into these energies.", "At a charge of 0 the electron is loosely trapped. In our tests such ones came out up to 1.1 eV deeper than in HSE06, so that charge's energy and levels aren't settled.", "These numbers aren't settled, and are only for information. With the Fermi level at the valence-band top, the formation energy came out at 3.30 eV at a charge of 0. A localised carrier's energy is from an orbital of the distorted cell without it, and moves with its band edge from r²SCAN to HSE06. Counted from the valence-band top, the runs put the level (+1/0) at 6.12 eV.", "O₂ is taken as no richer than at 1000 K and 1 bar, and all else is at 0 K. With the Fermi level less than 2.82 eV above the valence-band top its energy is below zero, so it would form until it had pushed the Fermi level back.", "Only the nearest neighbours are listed, so longer bonds may be left out. HSE06 often makes so wide a gap too narrow, by a few tenths of an eV or, in the widest, by over 2 eV, so levels may lie further from one edge or both than is given, and one just inside the true gap may be missed. The edges' error also passes into the formation energies of charged states, and of those with a shallow or localised carrier."], "on_the_method": {"known_error": "Twenty donors' levels were 0.15 eV from measured ones on average, but the seven deeper than 0.1 eV were 0.4 off and the worst 1.4; formation energies were 0.5 eV off for Schottky and Frenkel pairs, nearly all in halides, and a like calculation of neutral oxygen vacancies was 0.8 eV off."}}, "run_times": {"this_property": ["Our DFT code, r²SCAN single point (27 atoms, 32 k-points): 10 s on 4 vCPUs (Intel Xeon Platinum 8488C).", "Our DFT code, HSE06 single point with band energies (27 atoms, 25 k-points, bands at 1 k-point): 41 s on 16 vCPUs (AMD EPYC).", "Our DFT code, r²SCAN single point with band energies (27 atoms, 108 k-points, bands at 4 k-points): 18 s on 4 vCPUs (AMD EPYC).", "Our DFT code, r²SCAN DFPT Γ-point phonons, permittivity and Born charges with their ground state (27 atoms, 32 k-points, further k-points of its own for the field's response): 43 s on 16 vCPUs (AMD EPYC).", "pydefect, finite-size charge corrections, 16 runs: 2 to 3 s each on 4 vCPUs, summing to 37 s.", "Its runs, timed or not, include those on the perfect crystal, and any on an element, but not those behind its hull of competing phases."]}}